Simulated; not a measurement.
{"formula": "ScHf2Zn", "space_group": "I4/mmm", "property": "orbital make-up of the electronic states", "method": {"name": "r²SCAN, with Löwdin's projections of the states", "program": "our DFT code", "known_error": "In our tests on 61 crystals, our DFT code and VASP agreed within 0.05 eV on a centre and 1 point on a share nine times in ten, but another choice of orbitals often changes a share by 10 to 60% of itself, and typically moves a centre by 0.1 eV, or by 0.3 for an early metal's d and 0.7 for a metal's p."}, "notes": ["Our DFT code projects the states on free atoms' orbitals, made orthogonal by Löwdin's method, and our own script averages over energy, so counts and shares are approximate.", "A shell's centre is the mean energy of the middle 80% of its filled states, over all its element's atoms, and its marks are the means around their 10% and 90% points. Its count includes its share of the bonds, so a formally empty shell has one too.", "In our tests against measurement (in arXiv:1505.05245 and arXiv:2007.11150), r²SCAN put the d states of Zn and Cd 1.6 to 3.2 eV too high.", "Energies are from the Fermi level, and states are counted down to −17 eV. A shell may have gaps between its marks, so its centre is a mean and needn't be a level. Weight in a distant band can pull a mark far out, and the centre too.", "Densities of states are of both spins, and are converged to about 5%, except beside narrow peaks and in dips. Those at the Fermi level are averaged over about 0.1 eV, so beside a steep edge they take in its tail.", "The rest of the states lies in shells that aren't named, such as most elements' outer s, or in no orbital, as between the atoms. Most metals' empty p shells aren't projected on, so their neighbours' counts and shares take in part of that weight.", "The d shell of Sc is wide enough to take in part of the neighbours' states, so its weight in the filled states and at the Fermi level can be too high.", "These states are calculated without spin–orbit coupling, which would split Hf 5d."], "caution": "The crystal's structure or ground state is in some doubt; see the notes after the results.", "values": {"filled_shells": {"Sc 3d": {"electrons_per_atom": 1.9, "centre_eV": -1.44, "lower_mark_eV": -3.9, "upper_mark_eV": -0.2}, "Hf 5d": {"electrons_per_atom": 3.2, "centre_eV": -1.4, "lower_mark_eV": -3.4, "upper_mark_eV": -0.3}, "Zn 3d": {"electrons_per_atom": 9.9, "centre_eV": -7.27, "lower_mark_eV": -7.4, "upper_mark_eV": -7.1}}, "states_at_the_fermi_level_per_eV_per_atom": 0.81, "mean_states_per_eV_per_atom_in_ranges_from_the_fermi_level": {"−1.5 to 0 eV": 1.01, "−0.3 to 0 eV": 0.98, "0 to 0.3 eV": 0.79, "0 to 1.5 eV": 0.77}, "shares_at_the_fermi_level_percent": {"Hf 5d": 53, "Sc 3d": 30, "the rest": 16}, "states_at_the_fermi_level_per_eV_per_atom_of_its_element": {"Sc 3d": 0.98, "Hf 5d": 0.86, "Zn 3d": 0.014}}, "structure": {"cell": {"a": 4.531, "c": 15.937}, "sites": [["Sc", "4e", 0, 0, 0.139], ["Hf", "4c", 0, 0.5, 0], ["Hf", "4e", 0, 0, 0.3651], ["Zn", "4d", 0, 0.5, 0.25]], "relaxed_in": "r²SCAN", "starting_structure": "a calculated one from the Alexandria database"}, "ground_state": {"method": "r²SCAN", "program": "our DFT code", "energy_above_hull_meV_per_atom": 68, "magnetic_order": "ferromagnetic", "kind_of_order_is_decided_in_this_method": false}, "notes_on_the_results": {"notes": ["Within 1.5 eV of the Fermi level the density of states, per eV and atom and averaged over about 0.1 eV, is highest (1.16) at −1.00 eV. Within 1.5 eV of the Fermi level it is lowest (0.58) at +0.85 eV.", "The remaining notes are on the crystal's structure and ground state.", "The magnetic order is undecided, since the lowest states are too close to rank with confidence. DFT often gives a metal weak moments that the real one lacks, so this one's may not be real."]}, "run_times": {"this_property": ["Our DFT code, r²SCAN single point with density of states (8 atoms, 8×8×8 k-mesh, 15×15×15 k-mesh for the density of states, spin-polarised): 69 s on 16 vCPUs (AMD EPYC)."]}}